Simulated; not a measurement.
{"conductor": "MoP (WC type)", "space_group": "P-6m2 (187)", "shape": "a free-standing wire along [0001]", "atoms_in_the_bare_cut's_repeat": "Mo8P8", "nominal_diameter_nm_at_r²SCAN's_lattice": 0.96, "series": ["The wires of MoP (WC type) along [0001]"], "about": "The ballistic conductance counts the channels that are open along the current, with the atoms at rest. It's the most that this perfect periodic structure could pass, with ideal contacts, and isn't a resistivity: a real line conducts far less once it's longer than a mean free path, and roughness can scatter its surface's states most.", "method": "Plane-wave PAW DFT in VASP, in r²SCAN, PBEsol and RPBE, at 450 eV, with the datasets P and Mo_pv, about 11 Å of vacuum and no dipole correction. The structure is r²SCAN's, and in PBEsol and RPBE it's scaled evenly to that method's own bulk volume, without being relaxed again. The self-consistent run, which gives the work function, has a Gaussian smearing of 0.06 eV, and k-points that span 60 Å or more. In its fixed potential we took the bands and their slopes at 68 k-points in r²SCAN, on a mesh that is 5 times as fine near the Fermi level. Our own script then continued each level linearly across its cell of that mesh, found the chemical potential at 300 K, and averaged the number of open channels over the electrons' energies. The bulk's values are calculated likewise, along the same direction. The nominal diameter and cross-section are those of a cylinder that holds the conductor's atoms at the bulk's mean volume for an atom. The excess energy is at 0 K, over as much of the bulk crystal as its atoms make. 1 fΩ m² is 10⁻¹⁵ Ω m², and one quantum is 77.5 µS.", "structure_found_by": "Of the round cuts of about this diameter through the crystal, we took the one that breaks the fewest bonds for its girth and keeps near the formula, by a count of bonds and not by DFT. It keeps r²SCAN's bulk lattice along its axis, in the shortest repeat. PBEsol relaxed all its atoms, both as cut and from a shaken start with no symmetry. The shaken one ended no lower, to within 6 meV, so r²SCAN then relaxed the other. Longer repeats and other packings weren't searched, so it needn't be the lowest form, and a real wire might reconstruct or break up. r²SCAN's relaxation has 0.1 eV of smearing, and k-points that span 40 Å or more. With those it also tried a start with parallel moments and one with mixed signs. The cell is 0.032 eV lower with moments, so it was relaxed again with them, and the other methods start from those. Each method's final run also started from larger moments, whose state is taken, with no further relaxation, if it's over 3 meV lower. r²SCAN was also searched again with its final run's settings, from parallel and mixed moments, and the lowest settled state is taken if it's over 3 meV lower, in that method alone and with no further relaxation. Another magnetic order may be lower still.", "tests": "Our sums gave free electrons' exact conductance within 1% in one, two and three dimensions, but they can miscount at a node or a small gap, usually upwards, unless the mesh there is very fine. Several metals' bulk conductances are within about 1% of those that a second code, our DFT code, gave by another method, and CoSi's and CuAl2's within 3%. A finer mesh moved most tested bulks' by at most about 1%. In six wires, of Cu, Ru, Mo, NiAl, CoSi and NbAs, a cutoff of 600 eV, 5 Å more vacuum or denser k-points in the self-consistent run moved r²SCAN's conductance by at most 1.3%, its excess energy by 0.2% and its work function by 0.09 eV (2%). Two other settings matter more. ", "lab_check": "The conductance hasn't been checked against measurements. The work functions missed our check, on 24 clean faces of ten elements, in films of 1.5 nm or more, against Derry, Kern and Worth's recommended values (as arXiv:1902.07811 quotes them). On average r²SCAN's were 0.28 eV (5.9%) off, PBEsol's 0.20 eV (4.2%) and RPBE's 0.41 eV (8.7%), mostly too low, where our mark was 5%. Their changes between faces were 38 to 43% off, against a mark of 35%, though about 89% had the right sign.", "doubts": ["Some of these results are doubtful; see the notes after them."], "results": {"r²SCAN": {"ballistic_conductance_along": {"[0001]": {"in_quanta_of_2e2_over_h": 3.54, "per_area_of_the_cross_section_per_fOhm_m2": 0.378, "the_bulk's_per_fOhm_m2": 0.734, "over_the_bulk's": 0.514, "quanta_with_the_chemical_potential_shifted_by_eV": {"-0.2": 5.51, "-0.1": 4.56, "+0.1": 4.19, "+0.2": 4.71}, "percent_in_the_up_spin": 68, "conductivity_over_the_bulk's_if_all_states_had_one_lifetime": 0.291}}, "density_of_states_at_the_chemical_potential_per_eV_and_atom_of_the_conductor": 0.32, "the_bulk's_density_of_states": 0.369, "work_function_eV": 4.36, "excess_energy_eV_per_atom": 0.862, "excess_energy_per_nominal_surface_J_m2": 2.3, "moments_in_the_atoms'_spheres_muB": {"least": -1.3, "most": 1.07, "sum": 0.7}}, "PBEsol": {"lengths_scaled_by": 0.993, "ballistic_conductance_along": {"[0001]": {"in_quanta_of_2e2_over_h": 4.99, "per_area_of_the_cross_section_per_fOhm_m2": 0.54, "the_bulk's_per_fOhm_m2": 0.758, "over_the_bulk's": 0.712, "quanta_with_the_chemical_potential_shifted_by_eV": {"-0.2": 6.95, "-0.1": 5.55, "+0.1": 4.25, "+0.2": 5.91}, "percent_in_the_up_spin": 52, "conductivity_over_the_bulk's_if_all_states_had_one_lifetime": 0.269}}, "density_of_states_at_the_chemical_potential_per_eV_and_atom_of_the_conductor": 0.787, "the_bulk's_density_of_states": 0.384, "work_function_eV": 4.49, "excess_energy_eV_per_atom": 0.926, "excess_energy_per_nominal_surface_J_m2": 2.51, "moments_in_the_atoms'_spheres_muB": {"least": -0.36, "most": 0.38, "sum": 0.05}}, "RPBE": {"lengths_scaled_by": 1.0061, "ballistic_conductance_along": {"[0001]": {"in_quanta_of_2e2_over_h": 4.54, "per_area_of_the_cross_section_per_fOhm_m2": 0.479, "the_bulk's_per_fOhm_m2": 0.737, "over_the_bulk's": 0.65, "quanta_with_the_chemical_potential_shifted_by_eV": {"-0.2": 6.23, "-0.1": 5.99, "+0.1": 3.86, "+0.2": 5.53}, "percent_in_the_up_spin": 49, "conductivity_over_the_bulk's_if_all_states_had_one_lifetime": 0.244}}, "density_of_states_at_the_chemical_potential_per_eV_and_atom_of_the_conductor": 0.776, "the_bulk's_density_of_states": 0.408, "work_function_eV": 4.33, "excess_energy_eV_per_atom": 0.738, "excess_energy_per_nominal_surface_J_m2": 1.95, "moments_in_the_atoms'_spheres_muB": {"least": -0.59, "most": 0.66, "sum": 0.12}}, "PBEsol+SOC": {"no_result": "It's magnetic in PBEsol, and we added spin–orbit coupling only where there are no moments."}}, "agreement_on_the_conductance_per_area": {"[0001]": {"range_across_methods_as_percent_of_their_mean": 35, "it_is": "below the bulk's in every method"}}, "inside_the_wire": {"about": "In r²SCAN. The shares of the conductance along [0001] weigh each state by its projections on the atoms' spheres, which favour d orbitals.", "a_bond_joins_atoms_of_the_ideal_cut_within_A": 2.94, "percent_of_the_bulk's_bonds_lost": 21, "mean_change_in_a_bond's_length_percent": -0.0, "widest_distance_across_between_nuclei_A": 9.6, "percent_of_atoms_that_lost_a_bond": 62, "percent_of_the_conductance_on_those": 65}, "structure_in_r²SCAN": {"repeat_A": [[3.1801, 0.0, 0.0]], "currents'_directions": {"[0001]": [1.0, 0.0, 0.0]}, "atoms_A": [["Mo", 0.0, 4.299, 8.36], ["P", 1.59, 5.908, 9.264], ["P", 1.59, 4.239, 6.442], ["P", 1.59, 2.606, 9.256], ["Mo", 0.0, 7.518, 8.372], ["Mo", 0.0, 5.917, 11.098], ["Mo", 0.0, 5.901, 5.83], ["P", 1.59, 7.625, 6.437], ["Mo", 0.0, 2.944, 10.99], ["P", 1.59, 4.315, 12.192], ["Mo", 0.0, 2.474, 5.954], ["Mo", 0.0, 1.326, 7.944], ["P", 1.59, 9.25, 9.203], ["P", 1.59, 7.517, 12.186], ["P", 1.59, 0.525, 6.15], ["Mo", 0.0, 8.837, 10.965]], "their_moments_muB": [0.04, 0.0, 0.03, -0.02, 0.02, -0.08, -1.26, -0.02, 1.1, 0.04, -0.12, 0.12, -0.01, 0.0, 0.0, 1.04]}, "notes_on_the_results": {"doubts": ["It has moments in r²SCAN, unlike the bulk in these runs. r²SCAN tends to overestimate a metal's moments, so they may be too large or spurious.", "The methods differ by over half on the largest moment, which is part of their spread."]}, "run_times": ["r²SCAN relaxation of a bulk crystal, in VASP, 2 runs (2 atoms): 23 to 80 s each on 16 vCPUs (AMD EPYC).", "r²SCAN bands of a bulk crystal, in VASP (2 atoms): 307 s on 16 vCPUs (AMD EPYC).", "PBEsol relaxation of a bulk crystal, in VASP, 2 runs (2 atoms): 12 to 25 s each on 16 vCPUs (AMD EPYC).", "PBEsol bands of a bulk crystal, in VASP (2 atoms): 85 s on 16 vCPUs (Intel Xeon).", "RPBE relaxation of a bulk crystal, in VASP, 2 runs (2 atoms): 9 to 28 s each on 16 vCPUs (AMD EPYC).", "RPBE bands of a bulk crystal, in VASP (2 atoms): 112 s on 16 vCPUs (AMD EPYC).", "PBEsol bands with spin–orbit coupling of a bulk crystal, in VASP (2 atoms): 344 s on 16 vCPUs (AMD EPYC).", "PBEsol relaxation of a wire, in VASP, 2 runs (16 atoms): 251 to 427 s each on 32 vCPUs (AMD EPYC, Intel Xeon).", "r²SCAN relaxation of a wire, in VASP, 2 runs (16 atoms): 437 to 689 s each on 32 vCPUs (AMD EPYC).", "r²SCAN single point of a wire, in VASP, 5 runs (16 atoms): 346 to 722 s each on 32 vCPUs (AMD EPYC, Intel Xeon).", "r²SCAN relaxation of a wire, in VASP, which ended unfinished, 3 runs (16 atoms): 2,030 to 4,426 s each on 32 vCPUs (AMD EPYC, Intel Xeon).", "r²SCAN bands of a wire, in VASP (16 atoms): 1,615 s on 32 vCPUs (AMD EPYC).", "r²SCAN single point of a bulk crystal, in VASP (2 atoms): 42 s on 16 vCPUs (AMD EPYC).", "PBEsol bands of a wire, in VASP (16 atoms): 858 s on 32 vCPUs (AMD EPYC).", "PBEsol single point of a wire, in VASP (16 atoms): 197 s on 32 vCPUs (AMD EPYC).", "PBEsol single point of a bulk crystal, in VASP (2 atoms): 14 s on 16 vCPUs (AMD EPYC).", "RPBE bands of a wire, in VASP (16 atoms): 1,549 s on 32 vCPUs (Intel Xeon).", "RPBE single point of a wire, in VASP (16 atoms): 277 s on 32 vCPUs (AMD EPYC).", "RPBE single point of a bulk crystal, in VASP (2 atoms): 13 s on 16 vCPUs (AMD EPYC)."]}